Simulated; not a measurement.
{"formula": "Ti2S3", "space_group": "Cc", "property": "barrier to an atom's migration", "of": {"atom": "S", "mechanism": "vacancy", "path": "the easiest"}, "method": {"name": "r²SCAN in a supercell, on paths from nudged elastic bands in the learned potential PET-OMat", "program": "The DFT code, with UPET 0.3.1 and ASE 3.30 for the paths", "known_error": ""}, "notes": ["The barrier is the least energy, above the lowest form of one isolated vacancy, at which the hops that were found join into an endless path. The energy to make the vacancy, its binding to other defects, and zero-point motion are left out.", "The supercell has 60 atoms and repeats every 10.3 Å, with the crystal's lattice held. The vacancy is neutral, since the crystal is a metal.", "The potential's own figures and the size corrections come from structures that the learned potential PET-OMat relaxed and DFT didn't. The potential was trained on PBE.", "Each energy has its own size correction, for the strain between the defect and its periodic copies, which the potential finds in a cell of 300 atoms.", "PET-OMat takes no spins as input, and learned mostly from parallel ones.", "An element's sites are numbered in the order in which the structure lists them.", "The search follows a limited number of forms and hops, and can miss a lower path.", "Fixed settings of the search for hops, unless a run says otherwise: BFGS relaxes the defect's forms to 0.015 eV/Å or for 150 steps, whichever comes first. Each hop is first relaxed halfway along, in up to 5 of the roomiest ways past the atoms in between. Only hops that may bear on a barrier, and a few more, get a band, by one of those ways. Another way gets one only if its middle lies below that band's top, so a lower way can be missed. A band starts with 5 to 9 images between its ends, and has springs of 1 eV/Å² and the improved tangent. FIRE moves it to 0.3 eV/Å or for 25 steps, and then, with its top image climbing and looser limits for the others, to 0.04 eV/Å or for 80 steps. A band that passes a resting place is split there. A top image that hasn't settled is then moved on its own, by BFGS. A hop is given up if its ends relax to other places, if over 0.12 eV/Å is left on its top image, or if an atom jumps over 2.2 Å between images. In a larger cell BFGS relaxes each form and saddle to 0.01 eV/Å or for 110 steps, with a saddle kept from moving along its unstable mode, or along its band if none is found. It counts as lost there if its fastest atom's distance to one of its 4 nearest neighbours changes by over 0.3 Å. Any band still running 120 minutes into the search is stopped, and so is any relaxation at 180 minutes.", "Fixed settings of the denser bands in PET-OMat: up to 12 hops that still have no saddle, and may decide the easiest path or the barrier that was asked for, get such bands from two starts, and keep the lower. Those have 7 to 35 images between their ends, whatever number the run has set, and springs of 5 eV/Å². FIRE moves them whole for up to 250 steps, and only then do their top images climb, by BFGS. They are given up 220 minutes into the search, and in this potential the search's other two limits on time are 180 minutes longer than usual.", "Fixed settings of DFT's correction of a hop: it takes up to 10 quasi-Newton steps, which start from the potential's force constants and move no atom over 0.2 Å. They end once the next is predicted to change the energy by under 0.02 eV, or 0.06 after the last that is allowed, and that change is added. A saddle whose first forces reach 0.15 eV/Å (rms) is also tested by a step off it, if any step is left."], "caution": "Some of these results are doubtful; see the notes after them.", "values": {"barrier_eV": 1.83, "path_crosses_the_crystal": "along ⟨110⟩, or along a like direction in a separate row", "hops_calculated_in_DFT": [{"between": "S5 and S3", "length_Å": 3.48, "direction": "along a", "saddle_above_the_lowest_form_eV": 1.61}, {"between": "S5 and S1", "length_Å": 3.47, "direction": "in the ab plane", "saddle_above_the_lowest_form_eV": 1.62}, {"between": "S6 and S1", "length_Å": 3.48, "saddle_above_the_lowest_form_eV": 1.7}, {"between": "S6 and S3", "length_Å": 3.49, "saddle_above_the_lowest_form_eV": 1.72}, {"between": "S6 and S4", "length_Å": 3.45, "saddle_above_the_lowest_form_eV": 1.83}, {"between": "S6 and S2", "length_Å": 3.45, "saddle_above_the_lowest_form_eV": 1.83}, {"between": "S6 and S2", "length_Å": 3.46, "direction": "along a", "saddle_above_the_lowest_form_eV": 1.91}, {"between": "S6 and S4", "length_Å": 3.46, "saddle_above_the_lowest_form_eV": 1.92}, {"between": "S2 and S4", "length_Å": 3.45, "direction": "in the ab plane", "saddle_above_the_lowest_form_eV": 2.03}, {"between": "S2 and S4", "length_Å": 3.45, "direction": "along a", "saddle_above_the_lowest_form_eV": 2.04}, {"between": "S4 and S5", "length_Å": 3.51, "saddle_above_the_lowest_form_eV": 2.08}, {"between": "S2 and S5", "length_Å": 3.5, "saddle_above_the_lowest_form_eV": 2.1}], "energy_above_the_lowest_form_eV": {"S6": 0.0, "S2": 0.06, "S4": 0.06}, "neighbours_of_the_moving_atom": {"at_the_limiting_saddle": "2 Ti at 2.28 to 2.49 Å and 4 S at 2.94 to 3.34 Å", "nearest_other_atom_there": "Ti at 3.06 Å", "nearest_Ti_there_had_they_not_moved": "1.98 to 2.62 Å", "nearest_Ti_when_it_is_on_its_lattice_site": "4 at 2.44 to 2.53 Å"}, "size_correction_in_the_barrier_eV": -0.06, "by_the_learned_potential_alone": {"barrier_eV": 1.75, "energies_along_the_limiting_hop_without_size_correction_eV": [0.09, 0.56, 1.44, 1.85, 1.74, 1.52, 1.07, 0.41, 0.01], "limiting_hop_bows_by_Å": 0.5}}, "structure": {"cell": {"a": 10.3, "b": 5.943, "c": 11.954, "beta": 106.57}, "sites": [["Ti", "4a", 0, 0.0774, 0], ["Ti", "4a", 0.078, 0.4162, 0.2339], ["Ti", "4a", 0.1705, 0.4135, 0.5032], ["Ti", "4a", 0.3281, 0.0878, 0.9998], ["S", "4a", 0.0397, 0.2444, 0.6262], ["S", "4a", 0.1233, 0.0873, 0.373], ["S", "4a", 0.2108, 0.2455, 0.1268], ["S", "4a", 0.2883, 0.4178, 0.873], ["S", "4a", 0.3728, 0.251, 0.6262], ["S", "4a", 0.4608, 0.081, 0.3779]], "relaxed_in": "r²SCAN", "starting_structure": "a guess, made by putting other elements into another crystal's structure, and relaxing or resizing it with learned potentials"}, "ground_state": {"method": "r²SCAN", "program": "dft", "energy_above_hull_meV_per_atom": 0, "magnetic_order": "antiferromagnetic", "kind_of_order_is_decided_in_this_method": false}, "notes_on_the_results": {"notes": ["Those differ slightly, which adds to the error of any difference between the runs, and can by itself fail a check.", "As the potential relaxes it, without DFT, the vacancy is lowest at S2. It is 0.01 eV higher at S4, 0.05 eV higher at S6, 0.19 eV higher at S5 and 0.26 eV higher at S1.", "The potential's figures are counted from its own lowest form, which it puts 0.05 eV below the one that is lowest in r²SCAN.", "The path also needs 1 other kind of hop, with a lower saddle, which this calculation left to the potential.", "The supercell's net moment is 0.4 μB with the vacancy at rest, and 1.8 at the saddle. Each was started from one pattern of spins, and other states of the spins or orbitals, which weren't searched, could shift the barrier.", "On the potential's vacancy and saddle, r²SCAN found forces of 0.13 eV/Å (rms). Relaxing them in r²SCAN moved atoms by up to 0.11 Å. That took 1 step for the vacancy and 1 step for the saddle.", "Of 40 candidate hops, the potential has a finished band for 34. The search dropped 2 of the 40 beforehand, for lying over about 5 eV halfway or for sliding to another resting place. With no correction for the cell's size, it has the limiting hop's top at 1.85 eV. The lowest hops that this calculation left to the potential are one from S6 to S2, of 3.39 Å, with its top at 1.38 eV; one from S6 to S4, of 3.39 Å along a, at 1.39 eV; one from S2 to S4, of 3.40 Å in the ab plane, at 1.46 eV. Those with no finished band include one from S6 to S3, of 3.49 Å, whose roughly relaxed middle lies at 2.85 eV.", "By the potential alone, on structures that it relaxed and with its size corrections, joining hops into one network in the ab plane takes no more than its own easiest path.", "Joining hops into one network in all three directions takes 2.16 eV, by a calculation that rests partly on structures which only the potential relaxed.", "In the supercell the potential has 1.85 eV for the saddle that limits its own easiest path, and on the same structures, with no atom moved, a second potential, MACE-MPA-0, has 1.84 eV.", "The remaining notes are on the crystal's structure and ground state.", "The magnetic order is undecided, since the lowest states are too close to rank with confidence. DFT often gives a metal weak moments that the real one lacks, so this one's may not be real."]}, "run_times": {"this_property": ["The learned potential PET-OMat, relaxations and nudged elastic bands for a vacancy's hops, then single points of the smaller cell in MACE-MPA-0 (59 atoms, at least 34 paths, minima and saddles relaxed again with 299 atoms): 7.3 min on 16 vCPUs (AMD EPYC).", "The learned potential PET-OMat, finite-difference Hessian to precondition DFT's steps, 15 runs (59 atoms): 23 to 45 s each on 4 vCPUs (AMD EPYC), summing to 8.5 min.", "r²SCAN single point, 30 runs (59 atoms, 48 k-points, spin-polarised): 96 s to 51 min each on 16 vCPUs, summing to 3.2 h.", "r²SCAN single point, with its SCF unconverged, 2 runs (59 atoms, 48 k-points, spin-polarised): 51 to 81 min each on 16 vCPUs (Intel Xeon).", "r²SCAN single point, 2 runs (59 atoms, 48 k-points, spin-polarised): 25 to 50 min each on 32 vCPUs.", "Together these used 129 vCPU-hours."]}}